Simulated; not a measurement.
{"formula": "C18H10Cl2", "space_group": "P-1", "property": "effective masses", "method": {"name": "r²SCAN+rVV10 without spin–orbit coupling or phonons, as the bare bands' conductivity masses, averaged over each edge's carriers at 300 K", "program": "The DFT code and BoltzTraP2 26.3.1"}, "notes": ["A carrier's mass is the harmonic mean over directions.", "The distance to the next band is the least at one k-point, among the states within 0.1 eV of the edge.", "A density-of-states mass gives the effective density of states at 300 K, and can lie under the conductivity mass where a band isn't parabolic.", "Values are capped at 50 mₑ. A heavier mass is only rough, and the interpolation's noise can make it far too light.", "Coordinates of k are in the reciprocal axes of the conventional cell."], "caution": "The crystal's structure or ground state is in some doubt; see the notes after the results.", "values": {"electron_mass_mₑ": 9.2, "electron_masses_by_direction_mₑ": {"along a": 3.3, "at 6° from the normal to the ac plane": "over 50", "at 6° from c": "over 50"}, "electron_density_of_states_mass_mₑ": 5.5, "effective_density_of_conduction_states_at_300_K_per_cm3": 3.2e+20, "conduction_bottom_at": "Γ", "distance_to_the_next_conduction_band_eV": 0.08, "hole_mass_mₑ": 4.0, "hole_masses_by_direction_mₑ": {"at 18° from [1−10]": 2.2, "at 25° from [110]": 3.4, "normal to the ab plane": "over 50"}, "hole_density_of_states_mass_mₑ": 3.4, "effective_density_of_valence_states_at_300_K_per_cm3": 1.6e+20, "valence_top_at": "zone-boundary point k = (0, 0.5, 0)", "distance_to_the_next_valence_band_eV": 0.0}, "structure": {"cell": {"a": 3.744, "b": 8.532, "c": 19.416, "alpha": 92.75, "beta": 91.16, "gamma": 99.72}, "sites": [["C", "2i", -0.0083, 0.4952, 0.404], ["C", "2i", 0.0286, 0.4349, 0.021], ["C", "2i", 0.0365, 0.4487, 0.5271], ["C", "2i", 0.0853, 0.3477, 0.3859], ["C", "2i", 0.0993, 0.722, 0.0034], ["C", "2i", 0.1187, 0.2908, 0.3167], ["C", "2i", 0.1302, 0.3002, 0.5094], ["C", "2i", 0.1546, 0.2481, 0.4411], ["C", "2i", 0.2114, 0.474, 0.0854], ["C", "2i", 0.2145, 0.1456, 0.3027], ["C", "2i", 0.2496, 0.0967, 0.4237], ["C", "2i", 0.2787, 0.7567, 0.0669], ["C", "2i", 0.2799, 0.0465, 0.3567], ["C", "2i", 0.337, 0.6298, 0.1102], ["C", "2i", 0.3606, 0.1742, 0.804], ["C", "2i", 0.4111, 0.9167, 0.0907], ["C", "2i", 0.4112, 0.0494, 0.847], ["C", "2i", 0.4816, 0.3295, 0.8246], ["H", "2i", 0.0594, 0.8191, 0.9718], ["H", "2i", 0.0676, 0.3648, 0.2751], ["H", "2i", 0.1875, 0.2241, 0.5498], ["H", "2i", 0.2205, 0.1451, 0.7544], ["H", "2i", 0.2416, 0.1045, 0.2497], ["H", "2i", 0.2975, 0.022, 0.4653], ["H", "2i", 0.3063, 0.927, 0.8302], ["H", "2i", 0.3555, 0.9314, 0.3443], ["H", "2i", 0.3662, 1.0117, 0.058], ["H", "2i", 0.4395, 0.424, 0.7917], ["Cl", "2i", 0.0929, 0.383, 0.6614], ["Cl", "2i", 0.2863, 0.3193, 0.1358]], "relaxed_in": "r²SCAN+rVV10", "starting_structure": "a measured one from the Crystallography Open Database"}, "ground_state": {"method": "r²SCAN+rVV10", "program": "dft", "energy_above_hull_meV_per_atom": 172, "magnetic_order": "none"}, "notes_on_the_results": {"notes": ["Electrons, whose edge lies at Γ: 3.27 mₑ along a, 55 at 6° from the normal to the ac plane and 310 at 6° from c, with a harmonic mean of 9.18. Their density-of-states mass, with all bands and valleys, is 5.46 mₑ. At the edge's own wavevector, the next band lies 0.13 eV higher. Among the states within 0.1 eV of the edge, that vertical distance falls to about 0.08 eV.", "Holes, whose edge lies at the zone-boundary point k = (0, 0.5, 0): 2.23 mₑ at 18° from [1−10], 3.35 at 25° from [110] and 500 normal to the ab plane, with a harmonic mean of 4.01. Their density-of-states mass, with all bands and valleys, is 3.45 mₑ. At the edge's own wavevector, the next band lies 0.04 eV lower. Among the states within 0.1 eV of the edge, that vertical distance falls to zero.", "The remaining notes are on the crystal's structure and ground state.", "Its volume ends 6% smaller than in the measured structure from which it began. The calculation leaves out thermal and zero-point expansion.", "In our tests on crystals of molecules, so narrow a gap in r²SCAN+rVV10 was typically 25 to 40% narrower than HSE06's, which may itself be too narrow."], "on_the_method": {"known_error": "We have no test on crystals of molecules or on bands as narrow as its electrons' and holes', whose masses depend strongly on the functional, and whose real carriers often hop as small polarons."}}, "run_times": {"this_property": ["r²SCAN+rVV10 single point with band energies, 4 runs (60 atoms, 18 k-points): from 10 s (bands at 51 k-points) to 68 s (bands at 320 k-points) on 16 vCPUs, summing to 2.8 min.", "BoltzTraP2, band interpolation and Boltzmann transport (60 atoms, 4 bands, 189 irreducible k-points): 3 s on 4 vCPUs (Intel Xeon).", "Together these used 45 vCPU-minutes."]}}